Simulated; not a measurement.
{"formula": "BaSbTe2F", "space_group": "P4/nmm", "property": "electric field gradients and quadrupole couplings", "method": {"name": "r²SCAN+rVV10", "program": "dft", "known_error": "In our tests on 74 crystals, 83 quadrupole couplings of various elements lay typically 10% from the measured ones, and within 25% four times in five, though small ones can be far off."}, "notes": ["The gradients are for atoms at rest. Vzz is the tensor's principal value of largest size. A coupling is the size of eQVzz/h, for the isotope's tabulated quadrupole moment Q (Stone, IAEA, INDC(NDS)-0833, 2021). A site's number counts its element's sites in the structure's order.", "Spin–orbit coupling is left out, which can move the gradients at and beside Sb and Te. In our tests it moved some heavy elements' by next to nothing, and Bi's in Bi₂Se₃ by over half.", "The remaining notes are on the crystal's structure and ground state.", "The ground state's two gaps alone don't show whether spin–orbit coupling has inverted the bands.", "Without spin–orbit coupling, a narrow gap in r²SCAN+rVV10 of a compound of Sb, Te, Hg or Tl can be too wide as well as too narrow.", "With spin–orbit coupling a gap in r²SCAN+rVV10 is usually too narrow, unless the bands are inverted, so it needn't be nearer the real one than the gap without."], "structure": {"origin_choice": 2, "cell": {"a": 4.387, "c": 15.736}, "sites": [["Ba", "2c", 0.25, 0.25, 0.0946], ["Sb", "2c", 0.25, 0.25, 0.6269], ["Te", "2c", 0.25, 0.25, 0.3991], ["Te", "2c", 0.25, 0.25, 0.8018], ["F", "2a", 0.75, 0.25, 0]], "relaxed_in": "r²SCAN+rVV10", "starting_structure": "a guess, made by putting other elements into a structure that a learned potential had relaxed, and scaling its cell"}, "values": {"sites": {"Ba": {"Vzz_1e21_V_per_m2": 4.27, "asymmetry": 0.0, "isotope": "137Ba", "quadrupole_coupling_size_MHz": 24.3, "highest_NQR_line_MHz": 12.2}, "Sb": {"Vzz_1e21_V_per_m2": -9.18, "asymmetry": 0.0, "Vzz_axis": "along c (towards a neighbouring Te)", "isotope": "121Sb", "quadrupole_coupling_size_MHz": 121, "highest_NQR_line_MHz": 36.2}, "Te1": {"Vzz_1e21_V_per_m2": -53.6, "asymmetry": 0.0}, "Te2": {"Vzz_1e21_V_per_m2": 48.4, "asymmetry": 0.0}, "F": {"Vzz_1e21_V_per_m2": 0.39, "asymmetry": 0.0}}}, "ground_state": {"method": "r²SCAN+rVV10", "program": "dft", "energy_above_hull_meV_per_atom": 39, "magnetic_order": "none"}, "notes_on_the_results": {"notes": ["By Löwdin's projections, Sb's p orbital along the axis of Vzz holds 0.93 electrons, and the two across it 0.91 each on average. These counts move charge from anions to cations, so they compare only between sites with like neighbours, and to about 0.03 electron. In our tests an imbalance of under 0.2 electron followed the gradient poorly."]}, "run_times": {"this_property": ["r²SCAN+rVV10 single point with electric field gradients (10 atoms, 144 k-points): 17 s on 4 vCPUs (AMD EPYC).", "r²SCAN+rVV10 single point (10 atoms, 144 k-points): 27 s on 4 vCPUs (AMD EPYC).", "Together these used 2.9 vCPU-minutes."]}}